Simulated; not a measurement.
{"formula": "(NH4)2Cu2P6O18·8H2O", "space_group": "P-1", "property": "effective masses", "method": {"name": "r²SCAN+rVV10 without spin–orbit coupling or phonons, as the bare bands' conductivity masses, averaged over each edge's carriers at 300 K", "program": "The DFT code and BoltzTraP2 26.3.1"}, "notes": ["A carrier's mass is the harmonic mean over directions.", "The distance to the next band is the least at one k-point, among the states within 0.1 eV of the edge.", "A density-of-states mass is that of one band with both spins which would hold as many carriers.", "The moments are held in their order, which a real crystal may have lost at 300 K. Another order, even of nearly the same energy, can halve or double a heavy mass.", "Values are capped at 50 mₑ. A heavier mass is only rough, and the interpolation's noise can make it far too light.", "Coordinates of k are in the reciprocal axes of the conventional cell.", "The remaining notes are on the crystal's structure and ground state.", "r²SCAN binds monovalent Cu in oxides too weakly against divalent Cu and the metal, by about 0.1 eV for each Cu atom in our test against measurement. So it makes Cu₂O unstable against CuO and Cu, though the real one is stable.", "Without a U, the gap in r²SCAN+rVV10 of a compound with moments on an open d shell can be several times too narrow.", "r²SCAN+rVV10 can choose the wrong magnetic order, or give one to a crystal that really has none."], "caution": "Some of these results are doubtful; see the notes after them.", "values": {"electron_mass_mₑ": "over 50", "electron_masses_by_direction_mₑ": {"at 3° from a": 37, "at 19° from [10−1]": "over 50", "normal to the ac plane": "over 50"}, "electron_mass_within_layers_mₑ": "over 50", "electron_density_of_states_mass_mₑ": 11, "effective_density_of_conduction_states_at_300_K_per_cm3": 8.9e+20, "conduction_bottom_at": "zone-boundary point k = (0.5, 0.5, 0.5)", "distance_to_the_next_conduction_band_of_its_spin_eV": 0.24, "distance_to_the_conduction_bottom_of_the_other_spin_eV": 2.96, "hole_mass_mₑ": "over 50", "hole_masses_by_direction_mₑ": {"at 11° from a": "over 50", "at 11° from [10−1]": "over 50", "normal to the ac plane": "over 50"}, "hole_mass_within_layers_mₑ": "over 50", "hole_density_of_states_mass_mₑ": 12, "effective_density_of_valence_states_at_300_K_per_cm3": 1.1e+21, "valence_top_at": "Γ", "distance_to_the_next_valence_band_of_its_spin_eV": 0.24, "distance_to_the_valence_top_of_the_other_spin_eV": 0.65}, "structure": {"cell": {"a": 7.33, "b": 9.427, "c": 9.673, "alpha": 61.22, "beta": 68.12, "gamma": 79.68}, "sites": [["N", "2i", 0.1947, 0.1614, 0.32], ["H", "2i", -0.0407, 0.3527, 0.5512], ["H", "2i", 0.1218, 0.1596, 0.6795], ["H", "2i", 0.1568, 0.9687, 0.7322], ["H", "2i", 0.0498, 0.1446, 0.3401], ["H", "2i", 0.1774, 0.4116, 0.4953], ["H", "2i", 0.1663, 0.6193, 0.0951], ["H", "2i", 0.1958, 0.234, 0.3719], ["H", "2i", 0.2619, 0.0531, 0.3706], ["H", "2i", 0.2878, 0.584, 0.213], ["H", "2i", 0.2665, 0.2193, 0.1925], ["H", "2i", 0.3011, 0.9311, 0.1148], ["H", "2i", 0.368, 0.9815, 0.9217], ["Cu", "1a", 0, 0, 0], ["Cu", "1e", 0.5, 0.5, 0], ["P", "2i", 0.2184, 0.3619, 0.8758], ["P", "2i", 0.3177, 0.7045, 0.6922], ["P", "2i", 0.4426, 0.7248, 0.3556], ["O", "2i", 0.0269, 0.2765, 0.9576], ["O", "2i", 0.1395, 0.052, 0.77], ["O", "2i", 0.0985, 0.3216, 0.5259], ["O", "2i", 0.1716, 0.5531, 0.7862], ["O", "2i", 0.1989, 0.8546, 0.6361], ["O", "2i", 0.2597, 0.5418, 0.1481], ["O", "2i", 0.2603, 0.9325, 0.0281], ["O", "2i", 0.293, 0.6157, 0.3838], ["O", "2i", 0.3396, 0.3326, 0.7153], ["O", "2i", 0.3497, 0.3295, 0.9741], ["O", "2i", 0.4188, 0.9021, 0.2536], ["O", "2i", 0.4394, 0.6851, 0.7936], ["O", "2i", 0.4627, 0.6874, 0.5295]], "relaxed_in": "r²SCAN+rVV10", "starting_structure": "a measured one from the Crystallography Open Database"}, "ground_state": {"method": "r²SCAN+rVV10", "program": "dft", "energy_above_hull_meV_per_atom": 20, "magnetic_order": "ferromagnetic", "kind_of_order_is_decided_in_this_method": false}, "notes_on_the_results": {"notes": ["Electrons, whose edge lies at the zone-boundary point k = (0.5, 0.5, 0.5): 36.8 mₑ at 3° from a, 180 at 19° from [10−1] and 9100 normal to the ac plane, with a harmonic mean of 91. Within the layers the mass runs from 68 mₑ at 11° from [110] to 240 at 11° from the normal to the ab plane, with a harmonic mean of 110. Their density-of-states mass, that of one band with both spins which would hold as many carriers as all their valleys do, is 10.8 mₑ. At the edge's own wavevector, the next band of its spin lies 0.30 eV higher. Among the states within 0.1 eV of the edge, that vertical distance falls to about 0.24 eV. The other spin's edge lies about 2.96 eV higher.", "Holes, whose edge lies at Γ: 76 mₑ at 11° from a, 260 at 11° from [10−1] and 26000 normal to the ac plane, with a harmonic mean of 180. Within the layers the mass runs from 120 mₑ along [111] to 400 at 20° from [11−1], with a harmonic mean of 180. Their density-of-states mass, that of one band with both spins which would hold as many carriers as all their valleys do, is 12.4 mₑ. At the edge's own wavevector, the next band of its spin lies 0.26 eV lower. Among the states within 0.1 eV of the edge, that vertical distance falls to about 0.24 eV. The other spin's edge lies about 0.65 eV lower.", "The gap of these bands, 1.45 eV, is well under HSE06's, 4.50, but HSE06 can overstate the gaps of such compounds, so either may be the nearer.", "The remaining notes are on the crystal's structure and ground state.", "The crystal's relaxation moved far from the starting structure.", "The magnetic order is undecided, since the lowest states are too close to rank with confidence."], "on_the_method": {"known_error": "We have no test on magnets or on bands as narrow as its electrons' and holes', whose masses depend strongly on the functional, and whose real carriers often hop as small polarons."}}, "run_times": {"this_property": ["r²SCAN+rVV10 single point with band energies, 4 runs (60 atoms, 80 k-points, spin-polarised): from 63 s (bands at 40 k-points) to 3.0 min (bands at 320 k-points) on 16 vCPUs (AMD EPYC), summing to 7.6 min.", "BoltzTraP2, band interpolation and Boltzmann transport (60 atoms, 4 bands, 58 irreducible k-points): 2 s on 4 vCPUs (AMD EPYC).", "Together these used 2.0 vCPU-hours."]}}